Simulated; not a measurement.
{"formula": "Sr2ZnAs2", "space_group": "P-6m2", "property": "electric field gradients and quadrupole couplings", "method": {"name": "r²SCAN+rVV10", "program": "dft", "known_error": "In our tests on 74 crystals, 83 quadrupole couplings of various elements lay typically 10% from the measured ones, and within 25% four times in five, though small ones can be far off."}, "notes": ["The gradients are for atoms at rest. Vzz is the tensor's principal value of largest size. A coupling is the size of eQVzz/h, for the isotope's tabulated quadrupole moment Q (Stone, IAEA, INDC(NDS)-0833, 2021). A site's number counts its element's sites in the structure's order."], "caution": "Some of these results are doubtful; see the notes after them.", "structure": {"cell": {"a": 4.323, "c": 8.402}, "sites": [["Sr", "2g", 0, 0, 0.2936], ["Zn", "1c", "1/3", "2/3", 0], ["As", "1d", "1/3", "2/3", 0.5], ["As", "1e", "2/3", "1/3", 0]], "relaxed_in": "r²SCAN+rVV10", "starting_structure": "a calculated one from the Materials Project"}, "values": {"sites": {"Sr": {"Vzz_1e21_V_per_m2": 2.26, "asymmetry": 0.0, "isotope": "87Sr", "quadrupole_coupling_size_MHz": 16.7, "highest_NQR_line_MHz": 2.78}, "Zn": {"Vzz_1e21_V_per_m2": 8.43, "asymmetry": 0.0, "isotope": "67Zn", "quadrupole_coupling_size_MHz": 24.9, "highest_NQR_line_MHz": 7.46}, "As1": {"Vzz_1e21_V_per_m2": 11.6, "asymmetry": 0.0, "Vzz_axis": "along c", "isotope": "75As", "quadrupole_coupling_size_MHz": 87.1, "highest_NQR_line_MHz": 43.6}, "As2": {"Vzz_1e21_V_per_m2": -13.6, "asymmetry": 0.0, "Vzz_axis": "along c", "isotope": "75As", "quadrupole_coupling_size_MHz": 103, "highest_NQR_line_MHz": 51.3}}}, "ground_state": {"method": "r²SCAN+rVV10", "program": "dft", "energy_above_hull_meV_per_atom": 160, "magnetic_order": "none"}, "notes_on_the_results": {"notes": ["By Löwdin's projections, As1's p orbital along the axis of Vzz holds 1.28 electrons, and the two across it 1.36 each on average; As2's p orbital along the axis of Vzz holds 1.54 electrons, and the two across it 1.39 each on average. These counts move charge from anions to cations, so they compare only between sites with like neighbours, and to about 0.03 electron. In our tests an imbalance of under 0.2 electron followed the gradient poorly.", "At Sr and Zn, a coarser mesh of k-points may change the gradient by up to a quarter, or by 0.04 × 10²¹ V/m² where it is small.", "The remaining notes are on the crystal's structure and ground state.", "The crystal lies 160 meV per atom above another structure of this formula, one built by analogy with a form of Ba₂ZnAs₂, in space group Ibam.", "The ground state's bands, in r²SCAN+rVV10, touch or overlap only slightly, and that functional can close a real gap."]}, "run_times": {"this_property": ["r²SCAN+rVV10 single point with electric field gradients (5 atoms, 3,610 k-points): 8 s on 16 vCPUs (AMD EPYC).", "r²SCAN+rVV10 single point with electric field gradients (5 atoms, 1,800 k-points): 38 s on 4 vCPUs (Intel Xeon).", "r²SCAN+rVV10 single point (5 atoms, 864 k-points): 23 s on 4 vCPUs (Intel Xeon).", "Together these used 6.2 vCPU-minutes."]}}